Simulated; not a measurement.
{"material": "amorphous Ge₃₄Te₆₆", "nominal_atomic_percent": {"Ge": 34.0, "Te": 66.0}, "how_its_cells_were_made": "A learned potential (a NEP) cooled 6 melts of about 100 atoms (starting temperature 1200 K) at 0.7 K/ps, under 0.3 GPa, and another, PET-MAD, annealed them. VASP, in r²SCAN+rVV10 without spin, then relaxed each glass's atoms and volume at 0 K. The melts were cooled under a load, which was chosen to bring six trial glasses near their measured densities. So fast a quench leaves more disorder than a real glass has, and the composition may really crystallise or unmix.", "cell": "Number 2 of 6. One cell's values scatter about the glass's.", "atoms_in_the_cell": {"Ge": 34, "Te": 66}, "structure": {"method": "A learned potential's quench, last relaxed in r²SCAN+rVV10 by our DFT code.", "cubic_cell_side_angstrom": 14.9, "positions_angstrom": {"Ge": [[2.46, 9.62, 0.32], [0.1, 4.23, 9.64], [12.91, 13.37, 11.27], [10.56, 8.24, 9.14], [9.31, 7.26, 12.48], [3.91, 9.96, 11.19], [5.46, 7.64, 6.14], [14.57, 6.77, 2.21], [7.84, 7.22, 1.07], [12.68, 1.53, 13.73], [4.73, 13.32, 10.64], [0.41, 10.65, 3.34], [8.63, 11.04, 0.28], [1.47, 0.73, 10.06], [7.0, 4.1, 6.51], [1.31, 3.58, 4.34], [6.69, 14.43, 11.8], [7.21, 6.21, 5.12], [11.75, 10.17, 5.67], [3.68, 0.19, 3.17], [12.9, 4.29, 6.02], [4.12, 11.55, 7.36], [13.28, 2.97, 2.68], [4.59, 2.81, 0.43], [14.74, 9.81, 13.16], [4.03, 3.77, 8.52], [10.78, 13.45, 13.0], [8.89, 14.04, 5.49], [2.95, 5.97, 7.97], [11.59, 8.17, 0.61], [12.61, 12.57, 5.69], [8.23, 10.66, 6.84], [11.7, 5.0, 11.3], [9.9, 13.72, 8.92]], "Te": [[2.04, 8.19, 2.5], [3.24, 6.47, 5.41], [3.08, 1.1, 14.03], [10.46, 1.13, 12.52], [3.77, 3.06, 11.09], [0.96, 3.77, 12.09], [7.4, 0.81, 4.09], [10.1, 5.99, 0.55], [4.86, 10.29, 1.1], [14.05, 10.86, 10.91], [11.93, 11.95, 1.51], [3.46, 14.37, 8.61], [5.83, 13.57, 3.2], [9.21, 4.65, 11.58], [14.02, 1.9, 4.95], [0.66, 3.6, 1.66], [11.83, 5.06, 3.62], [7.5, 13.29, 7.6], [14.65, 12.38, 7.36], [2.6, 9.64, 8.69], [9.28, 11.69, 4.49], [12.4, 7.53, 10.92], [3.0, 12.27, 12.24], [13.63, 13.22, 3.32], [8.66, 12.71, 11.42], [1.4, 2.61, 8.0], [2.11, 8.38, 12.9], [6.81, 7.62, 13.58], [11.11, 10.65, 8.3], [5.67, 10.09, 5.45], [0.65, 6.7, 9.0], [0.61, 11.49, 0.11], [5.13, 2.23, 6.65], [12.52, 3.5, 9.37], [6.63, 5.1, 8.9], [4.35, 2.72, 3.03], [11.58, 1.66, 1.21], [14.83, 5.97, 5.03], [12.75, 8.82, 2.87], [4.89, 7.63, 8.78], [10.69, 6.32, 7.37], [6.12, 6.05, 2.71], [14.45, 14.61, 13.14], [1.97, 14.38, 5.04], [6.89, 1.73, 10.41], [10.63, 9.99, 13.83], [6.63, 14.64, 14.47], [9.31, 2.83, 6.23], [13.98, 14.69, 9.06], [8.31, 9.46, 2.35], [2.76, 11.8, 4.5], [8.31, 8.59, 10.32], [6.31, 11.37, 13.85], [13.81, 7.53, 14.2], [2.04, 14.58, 1.25], [9.54, 13.47, 0.86], [9.37, 1.51, 9.22], [11.27, 14.82, 6.32], [14.55, 9.71, 5.85], [3.69, 5.18, 14.59], [9.58, 3.32, 3.46], [9.47, 7.59, 5.22], [5.32, 5.28, 12.39], [13.27, 4.13, 13.42], [7.11, 2.46, 14.69], [5.95, 11.25, 9.56]]}}, "density": {"method": "The volume that VASP's r²SCAN+rVV10 gave after the learned potential's quench.", "known_error": "It was about 4% under the measured density in 32 chalcogenide glasses and films.", "g_per_cm3": 5.47}, "thermal_conductivity": {"method": "Calculated by the harmonic theory of Allen and Feldman, in r²SCAN+rVV10 without spin, by our plane-wave PAW DFT code. That relaxed the cell's atoms again at its volume, to 0.003 eV/Å, and found its force constants by perturbation theory, at 300 eV and Γ. They were interpolated to 4×4×4 wavevectors. The long-ranged forces of the Born charges are left out in this cell, where the filled and empty levels at that k-point, which may be a defect's, lie within 0.5 eV, and the levels there are smeared by 0.05 eV. A mode's diffusivity sums its couplings to the others by the heat flux, and we gave that sum's delta function a Gaussian's standard deviation of 0.28 meV, which is four spacings of the lower half of the modes. The modes have Bose–Einstein statistics, and the structure is frozen at every temperature. Anharmonicity, the long free paths of sound waves, any electrons' heat and a film's interfaces are left out.", "known_error": "It usually reads low, and it failed its check on changes. For about 35 chalcogenide glasses and films at room temperature, it gave a median of about 0.75 of the measured value, and 0.6 to 1.15 for eight in ten. Most bulk selenides read about 0.7, as did Ge₂Sb₂Te₅, the best-measured film, while one laboratory's films and two Te-rich glasses mostly read high. It followed the changes among bulk Ge–Ga–Se glasses, but among like tellurides it did worse than assuming none. Other temperatures are unchecked, and many such glasses soften or crystallise below 600 K.", "at_300_k_w_per_m_k": 0.144, "along_x_y_and_z_at_300_k_w_per_m_k": [0.158, 0.126, 0.147], "by_temperature_w_per_m_k": {"100 K": 0.136, "150 K": 0.141, "200 K": 0.143, "250 K": 0.143, "300 K": 0.144, "400 K": 0.144, "500 K": 0.145, "600 K": 0.145}}, "run_times": ["r²SCAN+rVV10 relaxation, perturbation theory and Allen–Feldman sums in our DFT code (100 atoms): 2,720 s on 16 vCPUs (AMD EPYC)."]}